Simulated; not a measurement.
{"material": "amorphous SiO₂/largely crystalline HfO₂ with an oxide layer of 50% Cs and 50% Gd", "family": "dipole layers between amorphous silica and largely crystalline hafnia", "design": {"dopant": "Gd", "codopant": "Cs", "share": 50}, "added_cations_1e14_per_cm2": {"Cs": 3.63, "Gd": 3.63}, "method": "Learned potentials made this structure. NEP89 quenched the two films, and PET-MAD relaxed them, and then, with every mass set to 25 u, melted the middle of the stack at 5000 K, held it at 3200 K for 4.5 ps, cooled it to 1400 K in 9 ps and then to 100 K, and relaxed it. r²SCAN in VASP at 420 eV (PAW, Γ point, dipole correction) then relaxed it for up to 12 steps, towards 0.12 eV/Å. Atoms tagged 0 stayed where the potentials put them, and those tagged 2 moved as one body. A threshold shift is the vacuum step of a blank, which is the same stack with a layer of HfO₂, less this stack's. The learned potential is poor for open 4f shells, so it melted Y in place of Gd, and only the DFT relaxation tells the two apart. There Gd is trivalent, with its 4f electrons held in the core, so their levels are left out of the gap. Our DFT code has no PAW file of Eu, Gd or Yb with 4f in the core, so VASP calculated these cells. The undoped ones are our DFT code's.", "check_against_measurements": "This method missed its check: for six elements, differences between mean shifts were 0.32 V off, where 0.25 was allowed and predicting no change gives 0.44. That supports a large change's direction, and not its size. The other quantities are unchecked. No measured shift was compared for Cs. Measured with Gd alone, in other stacks: about −0.35 V from a cap of unknown dose, though +0.11 V without the gate's silicon overlayer (Caraveo-Frescas et al., Applied Physics Letters, 2012).", "limits": "There is no silicon channel, gate metal or fixed charge, and the layer was put at the interface by hand. The potentials have no explicit long-range electrostatics. PET-MAD's energies favour large dipoles more than r²SCAN's do, so it probably exaggerates differences between layers. The slab's free faces can set its gap. The melt's height is fixed by an assumed volume for each oxide, which the added thickness mostly repeats.", "note": "This is one small glass. Its step scatters from glass to glass by 0.6 to 1.2 V, depending on the layer, so only the mean of many is a prediction. A state's shares are of its weight inside VASP's PAW spheres, and another division would give other shares.", "zero_of_the_shifts": "The blank only adds HfO₂ to HfO₂, which should shift nothing, yet its vacuum step lies 0.26 ± 0.05 V from that of the stack with no layer, for an unknown cause. So the zero of these shifts is unsure by about that much, and those from the blank were mostly more negative than the measured ones.", "threshold_shift_of_all_cells_V": {"mean": -1.103, "standard_error": 0.09, "cells": 126, "mean_from_the_stack_with_no_layer": -0.842}, "r2SCAN": {"vacuum_step_hafnia_less_silica_eV": 0.693, "slab_gap_eV": 3.56, "highest_filled_state_shares": {"O": 0.93, "Si": 0.0, "Hf": 0.05, "Cs": 0.0, "Gd": 0.01}, "lowest_empty_state_shares": {"O": 0.59, "Si": 0.29, "Hf": 0.03, "Cs": 0.04, "Gd": 0.05}, "threshold_shift_V": -2.316, "largest_force_left_eV_per_angstrom": 0.422, "dopants": {"Cs": {"effective_coordination_number": 5.32, "oxygen_bond_angstrom": 3.134, "share_of_its_oxygens_on_Si": 0.52, "share_of_its_oxygens_on_Hf": 0.43}, "Gd": {"effective_coordination_number": 5.62, "oxygen_bond_angstrom": 2.249, "share_of_its_oxygens_on_Si": 0.04, "share_of_its_oxygens_on_Hf": 0.91}}, "Si_O_Si_bridges": 47, "oxygens_on_one_Si": 2, "O_O_bonds": 0}, "structure_from_the_learned_potentials": {"cell_angstrom": [10.5, 10.5, 30.0], "elements": "O Si O Si O O O Si Si Si Si O O O O O O O Si O O O O O O O O Si Si O O O Si Si Si Si O O O O O Si O Si Si O O Si O O O Si Si Si O O Si O O O O O O O O O O Si Si O O Si O O O O Hf O Hf O Hf O O O O O O O Hf O O O O Hf O Hf Hf Hf Hf Hf O O O O O O O O Hf Hf O O O O O O O O Hf Hf O O Hf O Hf O O Hf O Hf O Hf O O Hf O Hf O Hf Hf O Hf O O O O Cs Cs Cs O Gd Gd Cs O O Gd Gd O O O", "tags": "1110001101110111100011001101110100101100111100011110000000010000010000011221121111111212211212212211222212111121112221121222222221121121221211221111111111111111", "positions_angstrom": [[8.287, 5.202, 12.351], [3.42, 2.082, 12.092], [6.58, 2.353, 10.178], [8.991, 2.382, 6.467], [5.299, 9.043, 7.366], [9.316, 6.219, 5.381], [2.454, 0.933, 12.798], [8.869, 0.658, 11.594], [4.609, 7.704, 7.949], [2.018, 4.737, 11.559], [6.359, 2.279, 11.795], [1.74, 0.026, 10.436], [9.418, 9.768, 7.728], [10.359, 1.135, 12.077], [6.921, 5.543, 9.66], [2.544, 6.136, 11.982], [4.358, 5.107, 9.685], [3.86, 3.095, 8.254], [1.38, 1.75, 6.826], [6.755, 5.609, 5.374], [2.83, 3.534, 12.459], [4.939, 7.576, 9.559], [10.026, 8.776, 5.38], [5.055, 3.831, 6.115], [6.249, 3.726, 12.425], [8.742, 0.964, 10.014], [8.08, 2.36, 7.821], [5.497, 6.13, 10.151], [9.676, 5.552, 11.636], [9.918, 7.09, 12.164], [10.437, 7.407, 7.579], [7.635, 1.393, 12.377], [5.292, 5.45, 6.047], [2.692, 6.386, 6.398], [2.681, 0.941, 9.486], [8.342, 5.941, 9.007], [5.784, 6.238, 11.763], [9.531, 5.533, 10.009], [0.071, 2.704, 6.739], [8.96, 0.892, 5.762], [2.004, 4.31, 9.952], [1.239, 0.26, 11.954], [0.402, 4.582, 12.022], [10.111, 8.561, 11.594], [9.948, 10.167, 6.23], [8.339, 5.241, 7.566], [8.464, 3.611, 5.548], [7.519, 1.536, 9.102], [8.824, 9.547, 11.914], [0.851, 9.248, 12.426], [4.966, 1.614, 12.361], [4.161, 2.634, 6.732], [5.199, 0.071, 7.881], [8.218, 5.172, 5.947], [0.951, 0.298, 6.228], [2.693, 2.35, 6.06], [10.4, 7.28, 5.948], [2.547, 5.174, 7.491], [3.906, 0.121, 8.859], [10.342, 8.598, 9.996], [8.208, 7.57, 8.848], [5.4, 6.366, 7.414], [3.919, 6.022, 5.364], [6.625, 0.3, 8.589], [1.715, 1.569, 8.389], [3.298, 2.01, 10.499], [4.995, 1.237, 6.755], [9.597, 8.398, 8.578], [3.162, 4.442, 8.819], [3.12, 7.67, 7.292], [1.366, 6.71, 5.546], [6.7, 5.247, 12.736], [5.408, 2.769, 20.965], [1.876, 9.746, 24.632], [1.877, 6.248, 24.636], [5.12, 2.828, 16.148], [9.25, 4.433, 20.56], [1.874, 2.746, 24.632], [1.489, 9.866, 18.79], [7.309, 5.91, 17.126], [3.983, 1.062, 20.5], [8.096, 6.122, 20.57], [0.181, 2.734, 20.974], [0.158, 6.102, 20.754], [2.752, 6.106, 20.647], [4.281, 4.498, 22.623], [5.544, 9.783, 17.061], [9.53, 4.504, 22.621], [3.027, 7.997, 24.208], [10.425, 4.2, 18.872], [8.043, 9.904, 20.645], [9.534, 7.996, 22.623], [0.222, 1.022, 18.855], [3.023, 0.996, 24.205], [6.802, 0.999, 22.819], [1.301, 6.225, 19.005], [0.441, 9.746, 23.103], [5.692, 6.248, 23.107], [6.641, 9.79, 19.16], [6.694, 6.259, 19.171], [9.527, 1.003, 22.62], [1.556, 4.498, 22.818], [9.567, 9.75, 24.571], [9.565, 2.751, 24.572], [5.417, 6.152, 20.903], [9.569, 6.248, 24.578], [0.341, 8.255, 18.879], [9.376, 3.792, 15.864], [3.983, 4.57, 20.42], [9.175, 4.931, 17.307], [6.806, 4.499, 22.817], [0.21, 6.166, 17.23], [5.296, 7.848, 18.819], [4.264, 6.732, 16.032], [4.277, 0.998, 22.622], [7.128, 6.248, 24.635], [4.318, 9.749, 24.58], [2.703, 9.796, 17.035], [1.43, 2.789, 19.343], [8.272, 0.998, 24.204], [7.801, 1.065, 18.768], [4.318, 6.246, 24.576], [8.277, 7.997, 24.207], [1.561, 7.997, 22.816], [3.023, 4.496, 24.206], [7.125, 2.75, 24.634], [6.808, 7.996, 22.818], [5.688, 2.749, 23.106], [7.127, 9.747, 24.633], [6.704, 2.713, 19.41], [5.304, 1.18, 18.949], [5.689, 9.747, 23.107], [7.923, 4.255, 18.881], [5.39, 9.851, 20.833], [0.438, 2.748, 23.103], [8.127, 2.669, 20.835], [8.275, 4.498, 24.206], [1.552, 0.997, 22.816], [9.336, 0.929, 20.46], [0.44, 6.249, 23.107], [2.867, 2.802, 20.79], [4.11, 8.263, 17.212], [4.283, 8.004, 22.625], [4.315, 2.748, 24.575], [2.724, 7.637, 18.53], [2.761, 1.421, 18.644], [1.733, 4.755, 15.108], [8.294, 7.92, 15.371], [8.035, 1.443, 15.623], [2.814, 9.896, 20.267], [5.564, 4.951, 16.163], [3.886, 7.934, 20.513], [3.918, 8.169, 13.094], [2.49, 4.454, 18.755], [0.173, 9.909, 20.969], [4.235, 1.099, 17.036], [9.304, 8.075, 20.413], [6.446, 5.62, 14.249], [7.732, 8.104, 18.805], [5.378, 4.515, 18.834]]}, "structure_after_r2SCAN": {"cell_angstrom": [10.5, 10.5, 30.0], "elements": "O Si O Si O O O Si Si Si Si O O O O O O O Si O O O O O O O O Si Si O O O Si Si Si Si O O O O O Si O Si Si O O Si O O O Si Si Si O O Si O O O O O O O O O O Si Si O O Si O O O O Hf O Hf O Hf O O O O O O O Hf O O O O Hf O Hf Hf Hf Hf Hf O O O O O O O O Hf Hf O O O O O O O O Hf Hf O O Hf O Hf O O Hf O Hf O Hf O O Hf O Hf O Hf Hf O Hf O O O O Cs Cs Cs O Gd Gd Cs O O Gd Gd O O O", "tags": "1110001101110111100011001101110100101100111100011110000000010000010000011221121111111212211212212211222212111121112221121222222221121121221211221111111111111111", "positions_angstrom": [[8.313, 5.141, 12.266], [3.413, 2.154, 12.086], [6.568, 2.4, 10.185], [8.991, 2.382, 6.467], [5.299, 9.043, 7.366], [9.316, 6.219, 5.381], [2.434, 1.007, 12.777], [8.855, 0.7, 11.595], [4.609, 7.704, 7.949], [2.048, 4.811, 11.544], [6.36, 2.368, 11.814], [1.746, 0.043, 10.442], [9.418, 9.768, 7.728], [10.348, 1.185, 12.062], [6.916, 5.53, 9.628], [2.597, 6.228, 11.878], [4.373, 5.098, 9.658], [3.86, 3.095, 8.254], [1.38, 1.75, 6.826], [6.755, 5.609, 5.374], [2.865, 3.62, 12.434], [4.938, 7.573, 9.549], [10.026, 8.776, 5.38], [5.055, 3.831, 6.115], [6.259, 3.797, 12.51], [8.728, 0.997, 10.012], [8.08, 2.36, 7.821], [5.502, 6.122, 10.134], [9.704, 5.578, 11.621], [9.914, 7.116, 12.128], [10.437, 7.407, 7.579], [7.637, 1.465, 12.37], [5.292, 5.45, 6.047], [2.692, 6.386, 6.398], [2.686, 0.953, 9.493], [8.342, 5.941, 9.007], [5.805, 6.253, 11.721], [9.552, 5.546, 9.985], [0.071, 2.704, 6.739], [8.96, 0.892, 5.762], [2.009, 4.324, 9.946], [1.225, 0.306, 11.951], [0.452, 4.647, 12.017], [10.092, 8.597, 11.598], [9.948, 10.167, 6.23], [8.339, 5.241, 7.566], [8.464, 3.611, 5.548], [7.5, 1.559, 9.112], [8.807, 9.591, 11.89], [0.828, 9.299, 12.431], [4.96, 1.697, 12.363], [4.161, 2.634, 6.732], [5.199, 0.071, 7.881], [8.218, 5.172, 5.947], [0.951, 0.298, 6.228], [2.693, 2.35, 6.06], [10.4, 7.28, 5.948], [2.547, 5.174, 7.491], [3.906, 0.121, 8.859], [10.334, 8.627, 9.991], [8.208, 7.57, 8.848], [5.4, 6.366, 7.414], [3.919, 6.022, 5.364], [6.625, 0.3, 8.589], [1.715, 1.569, 8.389], [3.306, 2.032, 10.492], [4.995, 1.237, 6.755], [9.597, 8.398, 8.578], [3.162, 4.442, 8.819], [3.12, 7.67, 7.292], [1.366, 6.71, 5.546], [6.756, 5.346, 12.729], [5.689, 4.161, 20.802], [2.158, 11.13, 24.463], [2.159, 7.632, 24.467], [5.14, 4.173, 16.054], [9.532, 5.812, 20.403], [2.156, 4.129, 24.463], [1.695, 11.344, 18.814], [7.63, 7.246, 16.948], [4.263, 2.421, 20.379], [8.375, 7.483, 20.34], [0.444, 4.129, 20.827], [0.434, 7.456, 20.61], [3.004, 7.395, 20.524], [4.563, 5.882, 22.454], [5.784, 11.14, 16.93], [9.813, 5.888, 22.452], [3.309, 9.38, 24.039], [10.737, 5.606, 18.737], [8.326, 11.286, 20.451], [9.816, 9.38, 22.454], [0.42, 2.459, 18.713], [3.306, 2.38, 24.036], [7.084, 2.382, 22.65], [1.602, 7.513, 18.835], [0.723, 11.13, 22.934], [5.974, 7.632, 22.938], [6.891, 11.167, 19.001], [6.987, 7.661, 18.964], [9.81, 2.386, 22.451], [1.838, 5.882, 22.649], [9.849, 11.134, 24.402], [9.847, 4.134, 24.403], [5.702, 7.509, 20.714], [9.851, 7.632, 24.409], [0.77, 9.58, 18.738], [9.754, 5.009, 15.782], [4.282, 5.921, 20.27], [9.46, 6.235, 17.134], [7.088, 5.883, 22.648], [0.498, 7.481, 17.046], [5.613, 9.242, 18.647], [4.588, 8.119, 15.743], [4.559, 2.381, 22.453], [7.41, 7.631, 24.466], [4.6, 11.133, 24.411], [2.91, 11.03, 17.036], [1.703, 4.17, 19.235], [8.555, 2.382, 24.035], [8.039, 2.442, 18.592], [4.6, 7.629, 24.407], [8.559, 9.381, 24.038], [1.843, 9.381, 22.647], [3.306, 5.879, 24.037], [7.407, 4.134, 24.464], [7.09, 9.38, 22.649], [5.97, 4.133, 22.937], [7.409, 11.13, 24.464], [6.975, 4.084, 19.252], [5.55, 2.555, 18.814], [5.971, 11.13, 22.938], [8.241, 5.557, 18.693], [5.684, 11.232, 20.674], [0.72, 4.132, 22.934], [8.388, 4.049, 20.676], [8.557, 5.882, 24.037], [1.834, 2.381, 22.647], [9.555, 2.338, 20.309], [0.722, 7.633, 22.938], [3.155, 4.165, 20.65], [4.374, 9.572, 17.03], [4.565, 9.387, 22.456], [4.597, 4.131, 24.406], [3.151, 8.649, 18.27], [2.953, 2.711, 18.583], [1.985, 5.743, 14.998], [9.447, 9.801, 16.118], [7.96, 2.952, 15.325], [3.109, 11.244, 20.185], [5.75, 6.244, 16.139], [4.144, 9.246, 20.336], [4.129, 8.465, 12.754], [2.805, 5.753, 18.588], [0.48, 11.332, 20.744], [4.407, 2.388, 16.939], [9.62, 9.435, 20.235], [6.623, 5.928, 14.173], [8.044, 9.5, 18.599], [5.696, 5.889, 18.646]]}, "run_times": ["melt and quench of 2 cells with the learned potential PET-MAD, 64 runs (160 atoms): 2,176 to 5,678 s each on 4 vCPUs (AMD EPYC, Intel Xeon).", "r²SCAN relaxation in VASP, 126 runs (160 atoms): 1,190 to 7,216 s each on 16 vCPUs (AMD EPYC, Intel Xeon).", "HSE06 single point in VASP, 4 runs (160 atoms): 1,273 to 1,780 s each on 16 vCPUs (AMD EPYC, Intel Xeon)."]}